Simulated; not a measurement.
{"formula": "BaTiO3", "space_group": "P6_3/mmc", "property": "electric field gradients and quadrupole couplings", "method": {"name": "r²SCAN", "program": "dft", "known_error": "In our tests on 74 crystals, 83 quadrupole couplings of various elements lay typically 10% from the measured ones, and within 25% four times in five, though small ones can be far off."}, "notes": ["The gradients are for atoms at rest. Vzz is the tensor's principal value of largest size. A coupling is the size of eQVzz/h, for the isotope's tabulated quadrupole moment Q (Stone, IAEA, INDC(NDS)-0833, 2021). A site's number counts its element's sites in the structure's order.", "The remaining notes are on the crystal's structure and ground state.", "The crystal lies 8 meV per atom above another structure of this formula, a measured one (COD 9016624) in space group R3m.", "A real form can lie above another if it is made at high pressure or temperature. DFT can also misrank two forms, as r²SCAN puts rutile above anatase, and hcp Co above bcc.", "The gap in r²SCAN is typically 20 to 30% too narrow, by our tests."], "values": {"sites": {"Ba1": {"Vzz_1e21_V_per_m2": 1.42, "asymmetry": 0.0, "isotope": "137Ba", "quadrupole_coupling_size_MHz": 8.1, "highest_NQR_line_MHz": 4.05}, "Ba2": {"Vzz_1e21_V_per_m2": 1.76, "asymmetry": 0.0, "isotope": "137Ba", "quadrupole_coupling_size_MHz": 10.0, "highest_NQR_line_MHz": 5.01}, "Ti1": {"Vzz_1e21_V_per_m2": 0.86, "asymmetry": 0.0, "Vzz_axis": "along c", "isotope": "49Ti", "quadrupole_coupling_size_MHz": 5.11, "highest_NQR_line_MHz": 1.1}, "Ti2": {"Vzz_1e21_V_per_m2": -0.83, "asymmetry": 0.0, "Vzz_axis": "along c", "isotope": "49Ti", "quadrupole_coupling_size_MHz": 4.95, "highest_NQR_line_MHz": 1.06}, "O1": {"Vzz_1e21_V_per_m2": -2.37, "asymmetry": 0.12, "isotope": "17O", "quadrupole_coupling_size_MHz": 1.47, "highest_NQR_line_MHz": 0.438}, "O2": {"Vzz_1e21_V_per_m2": 1.74, "asymmetry": 0.04, "isotope": "17O", "quadrupole_coupling_size_MHz": 1.08, "highest_NQR_line_MHz": 0.323}}}, "structure": {"cell": {"a": 5.727, "c": 13.954}, "sites": [["Ba", "2b", 0, 0, 0.25], ["Ba", "4f", "1/3", "2/3", 0.097], ["Ti", "2a", 0, 0, 0], ["Ti", "4f", "1/3", "2/3", 0.6537], ["O", "6h", 0.5179, 0.0358, 0.25], ["O", "12k", 0.1652, 0.3304, 0.5806]], "relaxed_in": "r²SCAN", "starting_structure": "a measured one from the Crystallography Open Database"}, "ground_state": {"method": "r²SCAN", "program": "dft", "energy_above_hull_meV_per_atom": 8, "magnetic_order": "none"}, "run_times": {"this_property": ["r²SCAN single point with electric field gradients (30 atoms, 147 k-points): 17 s on 4 vCPUs (AMD EPYC)."]}}